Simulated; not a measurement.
{"formula": "KEuCu2Te4", "space_group": "P4mm", "property": "surface energy and work function", "of": {"face": "(1 0 1)", "terminations": ["Te, with KEu at 0.96 Å beneath it as cut", "Cu, with Te at 0.59 Å beneath it as cut"]}, "method": {"name": "r²SCAN+rVV10 on a slab", "program": "dft", "known_error": "In our r²SCAN tests on four faces of Fe and Ni, work functions were 0.25 to 1.0 eV too low, and Fe's mean surface energy matched measurement; other magnets' are untested."}, "notes": ["The slab was started in the crystal's magnetic order, and no other was tried at the face.", "The surface stress is rough: in our test on one face of a metal, it went from 0.8 to 1.9 N/m with the mesh and the thickness.", "The moments are sizes, for each element's outermost atoms, however deep those lie. Each is within a sphere whose radius is about 0.4 of its atom's shortest bond, so a change in that bond at the face changes the value by that alone.", "The slab's two sides differ, so its energy and stress are their means, and any pair of numbers is in the order of the terminations.", "The slab is bare and stoichiometric. A learned potential (PET-OMat) chose its cut and starting positions, from which r²SCAN+rVV10 relaxed it, with its middle held. A reconstruction may have been missed, and no other thickness was tried.", "The values leave out spin–orbit coupling.", "The remaining notes are on the crystal's structure and ground state.", "r²SCAN puts Eu's filled 4f levels too high, which narrows the gap of a compound of divalent Eu or closes it, and its volume can be 5% too small."], "caution": "Some of these results are doubtful; see the notes after them.", "values": {"mean_surface_energy_J_per_m2": 0.48, "work_function_eV": [3.79, 5.0], "mean_tensile_surface_stress_averaged_over_directions_N_per_m": 0.6, "outer_atoms_move_out_from_slab_middle_A": [{"Te": 0.19}, {"Cu": -0.49}], "moment_within_spheres_of_topmost_atoms_μB": [{"Eu": 6.83}, {"Eu": 6.71}], "their_moment_within_spheres_in_the_crystal_μB": [{"Eu": 6.82}, {"Eu": 6.82}]}, "structure": {"cell": {"a": 4.396, "c": 11.1}, "sites": [["K", "1a", 0, 0, 0], ["Eu", "1b", 0.5, 0.5, 0.4905], ["Cu", "2c", 0.5, 0, 0.7301], ["Te", "1a", 0, 0, 0.5857], ["Te", "1b", 0.5, 0.5, 0.859], ["Te", "2c", 0.5, 0, 0.261]], "relaxed_in": "r²SCAN+rVV10", "starting_structure": "a calculated one from the Materials Project", "slab": {"atoms": 24, "thickness_A": 12.3, "surface_cell": {"a": 4.4, "b": 11.94, "gamma": 90.0}}}, "ground_state": {"method": "r²SCAN+rVV10", "program": "dft", "energy_above_hull_meV_per_atom": 23, "magnetic_order": "ferromagnetic", "kind_of_order_is_decided_in_this_method": false}, "notes_on_the_results": {"notes": ["Those differ slightly, which adds to the error of any difference between the runs, and can by itself fail a check.", "The cut breaks 5.7 Eu–Te (3.28 to 3.36 Å), 5.7 K–Te (3.48 to 3.64 Å), 3.8 Cu–Cu (3.11 Å), 3.8 Cu–Te (2.62 to 2.72 Å), 3.8 Te–Te (3.11 Å) and 1.9 Eu–Cu (3.45 Å) bonds per nm², for the two new faces together.", "Another cut of this face gives 0.45 J/m², as the mean of its two sides.", "The remaining notes are on the crystal's structure and ground state.", "The magnetic order is undecided, since the lowest states are too close to rank with confidence.", "r²SCAN+rVV10 can choose the wrong magnetic order in a metal."]}, "run_times": {"this_property": ["The learned potential PET-OMat, first guess at the structure, which DFT may not use (8 atoms): 10 s on 4 vCPUs (Intel Xeon).", "The learned potential PET-OMat, screening and relaxations of candidate slabs, 3 runs (at most 96 atoms): from 32 s (1 face) to 6.0 min (12 faces) on 16 vCPUs (AMD EPYC), summing to 7.4 min.", "r²SCAN+rVV10 relaxation in a fixed cell, 3 runs (24 atoms, 36 k-points, spin-polarised, cell with vacuum): from 2.9 min to 3.4 min (both of those: 6 steps) on 16 vCPUs (AMD EPYC), summing to 9.1 min.", "r²SCAN+rVV10 single point, 7 runs (spin-polarised): from 26 s (8 atoms, 1,014 k-points) to 2.1 min (24 atoms, 65 k-points, cell with vacuum) on 16 vCPUs (AMD EPYC), summing to 9.2 min.", "r²SCAN+rVV10 relaxation in a fixed cell, 2 runs (spin-polarised, cell with vacuum): 1.9 min (8 atoms, 81 k-points, 5 steps) and 4.7 min (16 atoms, 36 k-points, 4 steps) on 16 vCPUs (AMD EPYC).", "r²SCAN+rVV10 single point, 2 runs (spin-polarised, cell with vacuum): 1.7 min (8 atoms, 169 k-points) and 4.5 min (16 atoms, 81 k-points) on 16 vCPUs (AMD EPYC).", "Together these used 10 vCPU-hours.", "These runs were for 5 cuts of its faces together."]}}